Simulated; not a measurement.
{"formula": "Ba3InRuIrO9", "space_group": "P6_3mc", "property": "dielectric response", "method": {"name": "r²SCAN finite displacements for the vibrations and the Born charges, by forces and Berry phases, and HSE06 perturbation theory for the electronic permittivity, at 0 K, in its magnetic order and averaged over that order's domains", "program": "dft", "known_error": "In our tests of this method on magnetic insulators in which HSE06 gave a value, most of them with a U, the electronic permittivity was typically 5% from the measured one (12 crystals, whose mean errors reached 10%), and the static one typically 7% (15, many measured at room temperature, whose mean errors reached 21%), but no tested crystal had a moment on a 4d or 5d metal."}, "notes": ["Perturbation theory here doesn't take r²SCAN with spin, so the electronic permittivity is HSE06's, on the same structure.", "The indices and the reflectance, at normal incidence, hold well below the gap and above the vibrations, and the polarisability is by Clausius and Mossotti's relation. A single permittivity is a mean over directions, and the single index and the reflectance follow from the mean electronic permittivity. The principal indices are listed lowest first, and the birefringence is their spread.", "Tensors have x along a and y in the plane of a and b, and a Born tensor is that of the atom at its site's listed position, with a row for each direction of the field. An element's sites are numbered in the structure's order.", "The listed frequencies are harmonic, at Γ and transverse, with each degenerate set given once. Stability away from Γ wasn't calculated.", "The static permittivity is for a cell that keeps its shape, so it leaves out any part from a piezoelectric strain.", "The values leave out spin–orbit coupling.", "The remaining notes are on the crystal's structure and ground state.", "The magnetic orders were compared without spin–orbit coupling, which is strong on Ru, and can change which is lowest.", "r²SCAN can choose the wrong magnetic order, or give one to a crystal that really has none."], "caution": "Some of these results are doubtful; see the notes after them.", "values": {"static_permittivity": 21.9, "electronic_permittivity": 5.57, "ionic_permittivity": 16.4, "refractive_index": 2.36, "principal_refractive_indices": [2.235, 2.235, 2.594], "birefringence": 0.36, "reflectance_below_the_gap": 0.164, "electronic_polarisability_Å3_per_formula_unit": 30.4, "static_permittivity_tensor": [[20.4, 0, 0], [0, 20.4, 0], [0, 0, 25.0]], "electronic_permittivity_tensor": [[4.99, 0, 0], [0, 4.99, 0], [0, 0, 6.73]], "born_charges_e": [{"site": "Ba1", "mean": 2.59, "tensor": [[3.09, 0, 0], [0, 3.09, 0], [0, 0, 1.58]]}, {"site": "Ba2", "mean": 3.11, "tensor": [[2.86, 0, 0], [0, 2.86, 0], [0, 0, 3.63]]}, {"site": "Ba3", "mean": 2.82, "tensor": [[2.84, 0, 0], [0, 2.84, 0], [0, 0, 2.79]]}, {"site": "In", "mean": 5.21, "tensor": [[4.81, 0, 0], [0, 4.81, 0], [0, 0, 5.99]]}, {"site": "Ru", "mean": 4.77, "tensor": [[4.5, 0, 0], [0, 4.5, 0], [0, 0, 5.31]]}, {"site": "Ir", "mean": 3.24, "tensor": [[2.67, 0, 0], [0, 2.67, 0], [0, 0, 4.39]]}, {"site": "O1", "mean": -2.76, "tensor": [[-3.05, 0.76, -1.04], [0.76, -2.17, 0.6], [-1.76, 1.02, -3.07]]}, {"site": "O2", "mean": -2.72, "tensor": [[-2.95, 0.79, 0.92], [0.79, -2.04, -0.53], [1.5, -0.87, -3.15]]}, {"site": "O3", "mean": -1.77, "tensor": [[-2.24, 0.73, -0.42], [0.73, -1.39, 0.24], [-0.83, 0.48, -1.67]]}], "infrared_active_frequencies_cm-1": [57, 85, 93, 96, 98, 107, 115, 149, 203, 209, 229, 234, 245, 301, 307, 334, 353, 416, 461, 525, 567, 606, 617, 639, 775], "permittivity_that_each_adds": [0.0, 1.37, 0.11, 0.67, 1.7, 0.47, 3.04, 2.64, 1.51, 0.74, 0.07, 0.26, 0.21, 0.83, 0.21, 0.09, 0.02, 0.03, 0.27, 0.01, 0.82, 0.46, 0.5, 0.31, 0.0], "other_optical_frequencies_cm-1": [48, 49, 65, 84, 88, 98, 102, 104, 110, 113, 133, 134, 155, 157, 185, 189, 218, 263, 264, 276, 277, 305, 327, 330, 348, 419, 474, 524, 584, 600, 616, 696, 771], "highest_polar_longitudinal_frequency_cm-1": 776}, "structure": {"cell": {"a": 5.83, "c": 14.35}, "sites": [["Ba", "2a", 0, 0, 0], ["Ba", "2b", "1/3", "2/3", 0.1581], ["Ba", "2b", "1/3", "2/3", 0.8347], ["In", "2a", 0, 0, 0.2486], ["Ru", "2b", "1/3", "2/3", 0.4106], ["Ir", "2b", "1/3", "2/3", 0.5851], ["O", "6c", 0.1737, 0.8263, 0.3353], ["O", "6c", 0.1735, 0.8265, 0.6658], ["O", "6c", 0.4892, 0.5108, 0.4965]], "relaxed_in": "r²SCAN", "starting_structure": "a calculated one from the Materials Project"}, "ground_state": {"method": "r²SCAN", "program": "dft", "energy_above_hull_meV_per_atom": 10, "magnetic_order": "antiferromagnetic"}, "notes_on_the_results": {"notes": ["Those differ slightly, which adds to the error of any difference between the runs, and can by itself fail a check.", "Of the 16.4 that the ions add to the mean permittivity, 3.04 comes from the vibration at 115 cm⁻¹ (kinetic energy 61% Ba, 16% Ir and 12% O), 2.64 from that at 149 cm⁻¹ (91% O) and 1.70 from that at 98 cm⁻¹ (67% Ba, 15% Ir and 11% O). The lowest vibration that adds 0.1 or more is at 85 cm⁻¹ (90% Ba), and adds 1.37. The polar vibrations' mean frequency, weighted by what each adds and taken over inverse squares, is 133 cm⁻¹.", "The lowest optical vibration's kinetic energy is 41% Ba, 27% O, 15% In and 12% Ir, and the highest one's 97% O.", "Where the gap without exact exchange is narrow or closed, as it is here, HSE06's electronic permittivity can be far off.", "A comparison in PBEsol, with a U of 3.5 eV on Ru, on the crystal relaxed again, gave no result. In PBEsol+U the crystal has no gap, so it screens a steady field completely. That relaxation, and any run in PBEsol with phonons or Berry phases, count in this record's times, but not in its values.", "The remaining notes are on the crystal's structure and ground state.", "The ground state's band edges weren't searched for again with spin–orbit coupling, so its gap with that may be too wide.", "Without a U, the gap in r²SCAN of a compound with moments on an open d shell can be several times too narrow."]}, "run_times": {"this_property": ["r²SCAN finite-difference Γ-point phonons with their ground state (60 atoms, 48 k-points, spin-polarised): 80 min on 16 vCPUs (AMD EPYC).", "r²SCAN single point with Berry-phase polarisation, 55 runs (60 atoms, 84 k-points, spin-polarised): 72 s to 9.4 min each on 16 vCPUs, summing to 3.6 h.", "HSE06 single point (60 atoms, 12 k-points, spin-polarised): 2.5 min on 16 vCPUs (AMD EPYC).", "HSE06 DFPT permittivity and Born charges with their ground state (60 atoms, 12 k-points, further k-points of its own for the field's response, spin-polarised): 39 min on 32 vCPUs (Intel Xeon).", "PBEsol+U single point, 6 runs (60 atoms, 12 k-points, spin-polarised): 16 to 21 s each on 16 vCPUs (AMD EPYC), summing to 1.9 min.", "PBEsol+U search for the lowest filling of the orbitals (60 atoms, 4 k-points, spin-polarised, light settings): 2.6 min on 16 vCPUs (AMD EPYC).", "PBEsol+U relaxation, 2 runs (60 atoms, 48 k-points, spin-polarised, 16 steps): 6.7 to 6.8 min each on 16 vCPUs (AMD EPYC).", "PBEsol+U single point (60 atoms, 120 k-points, spin-polarised): 11 min on 16 vCPUs (AMD EPYC).", "PBEsol+U single point with band energies (60 atoms, 120 k-points, bands at 90 k-points, spin-polarised): 5.2 min on 16 vCPUs (AMD EPYC).", "Together these used 110 vCPU-hours."]}}